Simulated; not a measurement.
{"series": "Na on Cd in CdTe", "what_changes": "the dopant's concentration, and with it the shape of its ordered array", "about": "These values are gathered from the members' own records, and the series may have further members that aren't given here. A pair of members is compared in the methods that have both. The methods disagree on it if two put it in opposite orders, each by more than any stated margin, and it's otherwise too close to tell if one is within that margin. Signs are counted likewise. A percentage is null where the mean size is within the margin. Agreement between methods doesn't show that they're right.", "quantities": [{"quantity": "free electrons for each dopant, with holes negative", "methods_and_checks": ["Plane-wave PAW calculations in VASP 6.6.1 (our patched build) of ordered supercells with the undoped lattice, on r²SCAN's structures (with rVV10 in a layered host), with no spin–orbit coupling. Our own script unfolds their bands onto the host's."], "members": [{"member": "1.56% of the Cd sites (2.3×10²⁰ cm⁻³)", "r²SCAN": -1.0, "TASK": -1.0, "LAK": -1.0}, {"member": "3.12% of the Cd sites (4.5×10²⁰ cm⁻³)", "HSE06": -1.0, "r²SCAN": -1.0, "TASK": -1.0, "LAK": -1.0}, {"member": "6.25% of the Cd sites (9.0×10²⁰ cm⁻³)", "HSE06": -1.0, "r²SCAN": -1.0, "TASK": -1.0, "LAK": -1.0}], "agreement": {"margin": 0.15, "all methods": {"on_each_member's_sign": {"agree": 3, "disagree": 0}, "on_each_pair's_order": {"agree": 0, "disagree": 0, "too_close_to_tell": 3}}, "TASK against r²SCAN": {"on_each_member's_sign": {"agree": 3, "disagree": 0}, "on_each_pair's_order": {"agree": 0, "disagree": 0, "too_close_to_tell": 3}, "mean_difference": 0.0, "mean_absolute_difference_as_percent_of_the_mean_size": 0.0, "mean_absolute_difference_in_changes_between_members_as_percent_of_their_mean_size": null}, "LAK against r²SCAN": {"on_each_member's_sign": {"agree": 3, "disagree": 0}, "on_each_pair's_order": {"agree": 0, "disagree": 0, "too_close_to_tell": 3}, "mean_difference": 0.0, "mean_absolute_difference_as_percent_of_the_mean_size": 0.0, "mean_absolute_difference_in_changes_between_members_as_percent_of_their_mean_size": null}, "HSE06 against r²SCAN": {"on_each_member's_sign": {"agree": 2, "disagree": 0}, "on_each_pair's_order": {"agree": 0, "disagree": 0, "too_close_to_tell": 1}, "mean_difference": 0.0, "mean_absolute_difference_as_percent_of_the_mean_size": 0.0, "mean_absolute_difference_in_changes_between_members_as_percent_of_their_mean_size": null}}}, {"quantity": "the change in the gap between the host's band edges, at the undoped lattice, in eV", "methods_and_checks": ["Plane-wave PAW calculations in VASP 6.6.1 (our patched build) of ordered supercells with the undoped lattice, on r²SCAN's structures (with rVV10 in a layered host), with no spin–orbit coupling. Our own script unfolds their bands onto the host's. None of these functionals has the carriers' dynamical screening, which narrows a real doped crystal's gap, and only the hybrid has part of their exchange. The gap's narrowing by carriers missed our check: for Si in β-Ga₂O₃ and Zn in GaAs, HSE06 gave only about 12% of that inferred from measurements, and the meta-GGAs about 5%. For 11 isovalent dopants in tetrahedral hosts and In₂O₃, HSE06's change of gap, with the lattice free, always had the measured sign, and a median error of 0.02 eV, or 18% (15 to 34% in the meta-GGAs). It missed our check on the differences between one host's dopants. The array's shape matters. For 147 dopants in two shapes of cell, scaled to one concentration, r²SCAN's change of gap differed by a median of 0.012 eV (28% of it), and for one in ten by over 0.04 eV, or more than its own size. The edges are the host's own, at Γ and at Γ, and each is the mean of any states that the dopant splits, at one k-point of the cell. Its own states, a split-off one or another valley may lie further into the gap."], "members": [{"member": "1.56% of the Cd sites (2.3×10²⁰ cm⁻³)", "r²SCAN": 0.016, "TASK": 0.017, "LAK": 0.013}, {"member": "3.12% of the Cd sites (4.5×10²⁰ cm⁻³)", "HSE06": 0.039, "r²SCAN": 0.052, "TASK": 0.056, "LAK": 0.045}, {"member": "6.25% of the Cd sites (9.0×10²⁰ cm⁻³)", "HSE06": 0.113, "r²SCAN": 0.132, "TASK": 0.147, "LAK": 0.117}], "agreement": {"margin": 0.01, "all methods": {"on_each_member's_sign": {"agree": 3, "disagree": 0}, "on_each_pair's_order": {"agree": 3, "disagree": 0}}, "TASK against r²SCAN": {"on_each_member's_sign": {"agree": 3, "disagree": 0}, "on_each_pair's_order": {"agree": 3, "disagree": 0}, "mean_difference": 0.00667, "mean_absolute_difference_as_percent_of_the_mean_size": 10.0, "mean_absolute_difference_in_changes_between_members_as_percent_of_their_mean_size": 12.1}, "LAK against r²SCAN": {"on_each_member's_sign": {"agree": 3, "disagree": 0}, "on_each_pair's_order": {"agree": 3, "disagree": 0}, "mean_difference": -0.00833, "mean_absolute_difference_as_percent_of_the_mean_size": 12.5, "mean_absolute_difference_in_changes_between_members_as_percent_of_their_mean_size": 10.3}, "HSE06 against r²SCAN": {"on_each_member's_sign": {"agree": 2, "disagree": 0}, "on_each_pair's_order": {"agree": 1, "disagree": 0}, "mean_difference": -0.016, "mean_absolute_difference_as_percent_of_the_mean_size": 17.4, "mean_absolute_difference_in_changes_between_members_as_percent_of_their_mean_size": 7.5}}}, {"quantity": "the change in the gap once the lattice is free, in eV", "methods_and_checks": ["Plane-wave PAW calculations in VASP 6.6.1 (our patched build) of ordered supercells with the undoped lattice, on r²SCAN's structures (with rVV10 in a layered host), with no spin–orbit coupling. Our own script unfolds their bands onto the host's. None of these functionals has the carriers' dynamical screening, which narrows a real doped crystal's gap, and only the hybrid has part of their exchange. The gap's narrowing by carriers missed our check: for Si in β-Ga₂O₃ and Zn in GaAs, HSE06 gave only about 12% of that inferred from measurements, and the meta-GGAs about 5%. For 11 isovalent dopants in tetrahedral hosts and In₂O₃, HSE06's change of gap, with the lattice free, always had the measured sign, and a median error of 0.02 eV, or 18% (15 to 34% in the meta-GGAs). It missed our check on the differences between one host's dopants. The array's shape matters. For 147 dopants in two shapes of cell, scaled to one concentration, r²SCAN's change of gap differed by a median of 0.012 eV (28% of it), and for one in ten by over 0.04 eV, or more than its own size. The edges are the host's own, at Γ and at Γ, and each is the mean of any states that the dopant splits, at one k-point of the cell. Its own states, a split-off one or another valley may lie further into the gap. To that is added the undoped host's change of gap, in r²SCAN, under the strain that would free the doped cell."], "members": [{"member": "1.56% of the Cd sites (2.3×10²⁰ cm⁻³)", "r²SCAN": 0.012, "TASK": 0.013, "LAK": 0.009}, {"member": "3.12% of the Cd sites (4.5×10²⁰ cm⁻³)", "HSE06": 0.03, "r²SCAN": 0.043, "TASK": 0.047, "LAK": 0.036}, {"member": "6.25% of the Cd sites (9.0×10²⁰ cm⁻³)", "HSE06": 0.095, "r²SCAN": 0.114, "TASK": 0.129, "LAK": 0.099}], "agreement": {"margin": 0.01, "all methods": {"on_each_member's_sign": {"agree": 2, "disagree": 0, "too_close_to_tell": 1}, "on_each_pair's_order": {"agree": 3, "disagree": 0}}, "TASK against r²SCAN": {"on_each_member's_sign": {"agree": 3, "disagree": 0}, "on_each_pair's_order": {"agree": 3, "disagree": 0}, "mean_difference": 0.00667, "mean_absolute_difference_as_percent_of_the_mean_size": 11.8, "mean_absolute_difference_in_changes_between_members_as_percent_of_their_mean_size": 13.7}, "LAK against r²SCAN": {"on_each_member's_sign": {"agree": 2, "disagree": 0, "too_close_to_tell": 1}, "on_each_pair's_order": {"agree": 3, "disagree": 0}, "mean_difference": -0.00833, "mean_absolute_difference_as_percent_of_the_mean_size": 14.8, "mean_absolute_difference_in_changes_between_members_as_percent_of_their_mean_size": 11.8}, "HSE06 against r²SCAN": {"on_each_member's_sign": {"agree": 2, "disagree": 0}, "on_each_pair's_order": {"agree": 1, "disagree": 0}, "mean_difference": -0.016, "mean_absolute_difference_as_percent_of_the_mean_size": 20.4, "mean_absolute_difference_in_changes_between_members_as_percent_of_their_mean_size": 8.5}}}, {"quantity": "the Fermi level's depth into the valence band, in eV", "methods_and_checks": ["Plane-wave PAW calculations in VASP 6.6.1 (our patched build) of ordered supercells with the undoped lattice, on r²SCAN's structures (with rVV10 in a layered host), with no spin–orbit coupling. Our own script unfolds their bands onto the host's. The rise of the absorption edge, or of the Fermi level over the valence edge, missed our check: for 10 donors in oxides and GaN, HSE06's was always above the measured one, by a median of 0.24 eV, or 82%, and the meta-GGAs' by 0.23 to 0.29 eV. It had the right order in 39 of the 41 pairs of one lab's samples that differ by over 0.05 eV. Between two shapes of cell, for 120 donors and acceptors in r²SCAN, the dopant's effect on the Fermi level differed by a median of 0.006 eV (2% of its depth), and for one in ten by over 0.04 eV (9%). Its effect on the mass differed by under 4% of the mass for nine in ten."], "members": [{"member": "1.56% of the Cd sites (2.3×10²⁰ cm⁻³)", "r²SCAN": 0.076, "TASK": 0.077, "LAK": 0.076}, {"member": "3.12% of the Cd sites (4.5×10²⁰ cm⁻³)", "HSE06": 0.125, "r²SCAN": 0.117, "TASK": 0.117, "LAK": 0.117}, {"member": "6.25% of the Cd sites (9.0×10²⁰ cm⁻³)", "HSE06": 0.188, "r²SCAN": 0.175, "TASK": 0.175, "LAK": 0.175}], "agreement": {"margin": 0.03, "all methods": {"on_each_member's_sign": {"agree": 3, "disagree": 0}, "on_each_pair's_order": {"agree": 3, "disagree": 0}}, "TASK against r²SCAN": {"on_each_member's_sign": {"agree": 3, "disagree": 0}, "on_each_pair's_order": {"agree": 3, "disagree": 0}, "mean_difference": 0.000333, "mean_absolute_difference_as_percent_of_the_mean_size": 0.3, "mean_absolute_difference_in_changes_between_members_as_percent_of_their_mean_size": 1.0}, "LAK against r²SCAN": {"on_each_member's_sign": {"agree": 3, "disagree": 0}, "on_each_pair's_order": {"agree": 3, "disagree": 0}, "mean_difference": 0.0, "mean_absolute_difference_as_percent_of_the_mean_size": 0.0, "mean_absolute_difference_in_changes_between_members_as_percent_of_their_mean_size": 0.0}, "HSE06 against r²SCAN": {"on_each_member's_sign": {"agree": 2, "disagree": 0}, "on_each_pair's_order": {"agree": 1, "disagree": 0}, "mean_difference": 0.0105, "mean_absolute_difference_as_percent_of_the_mean_size": 7.2, "mean_absolute_difference_in_changes_between_members_as_percent_of_their_mean_size": 8.6}}}, {"quantity": "the holes' optical mass, in free electron masses", "methods_and_checks": ["Plane-wave PAW calculations in VASP 6.6.1 (our patched build) of ordered supercells with the undoped lattice, on r²SCAN's structures (with rVV10 in a layered host), with no spin–orbit coupling. Our own script unfolds their bands onto the host's. The masses missed our check against measured plasma energies: for 10 pairs of host and dopant, HSE06's median error was 32%, and the meta-GGAs' 19 to 34%. In HSE06, Mo in In₂O₃ got no mass, and counts as a miss. P in Ge was within 1%, Sn in In₂O₃ about 10% too light, C in GaAs 45% too heavy, and Nb in SrTiO₃ 65% too light. Two labs' masses for Al in ZnO themselves differ by a factor of 1.8. Between two shapes of cell, for 120 donors and acceptors in r²SCAN, the dopant's effect on the Fermi level differed by a median of 0.006 eV (2% of its depth), and for one in ten by over 0.04 eV (9%). Its effect on the mass differed by under 4% of the mass for nine in ten."], "members": [{"member": "1.56% of the Cd sites (2.3×10²⁰ cm⁻³)", "r²SCAN": 0.625, "TASK": 0.633, "LAK": 0.626}, {"member": "3.12% of the Cd sites (4.5×10²⁰ cm⁻³)", "HSE06": 0.611, "r²SCAN": 0.641, "TASK": 0.652, "LAK": 0.644}, {"member": "6.25% of the Cd sites (9.0×10²⁰ cm⁻³)", "HSE06": 0.668, "r²SCAN": 0.705, "TASK": 0.719, "LAK": 0.707}], "agreement": {"margin": 0.05, "all methods": {"on_each_member's_sign": {"agree": 3, "disagree": 0}, "on_each_pair's_order": {"agree": 2, "disagree": 0, "too_close_to_tell": 1}}, "TASK against r²SCAN": {"on_each_member's_sign": {"agree": 3, "disagree": 0}, "on_each_pair's_order": {"agree": 2, "disagree": 0, "too_close_to_tell": 1}, "mean_difference": 0.011, "mean_absolute_difference_as_percent_of_the_mean_size": 1.7, "mean_absolute_difference_in_changes_between_members_as_percent_of_their_mean_size": 7.5}, "LAK against r²SCAN": {"on_each_member's_sign": {"agree": 3, "disagree": 0}, "on_each_pair's_order": {"agree": 2, "disagree": 0, "too_close_to_tell": 1}, "mean_difference": 0.002, "mean_absolute_difference_as_percent_of_the_mean_size": 0.3, "mean_absolute_difference_in_changes_between_members_as_percent_of_their_mean_size": 2.5}, "HSE06 against r²SCAN": {"on_each_member's_sign": {"agree": 2, "disagree": 0}, "on_each_pair's_order": {"agree": 1, "disagree": 0}, "mean_difference": -0.0335, "mean_absolute_difference_as_percent_of_the_mean_size": 5.0, "mean_absolute_difference_in_changes_between_members_as_percent_of_their_mean_size": 10.9}}}, {"quantity": "the holes' optical mass over that of the undoped host's rigid bands with as many, less one, in %", "methods_and_checks": ["Plane-wave PAW calculations in VASP 6.6.1 (our patched build) of ordered supercells with the undoped lattice, on r²SCAN's structures (with rVV10 in a layered host), with no spin–orbit coupling. Our own script unfolds their bands onto the host's. Between two shapes of cell, for 120 donors and acceptors in r²SCAN, the dopant's effect on the Fermi level differed by a median of 0.006 eV (2% of its depth), and for one in ten by over 0.04 eV (9%). Its effect on the mass differed by under 4% of the mass for nine in ten."], "members": [{"member": "1.56% of the Cd sites (2.3×10²⁰ cm⁻³)", "r²SCAN": 7.0, "TASK": 7.0, "LAK": 6.0}, {"member": "3.12% of the Cd sites (4.5×10²⁰ cm⁻³)", "HSE06": 5.0, "r²SCAN": 6.0, "TASK": 7.0, "LAK": 6.0}, {"member": "6.25% of the Cd sites (9.0×10²⁰ cm⁻³)", "HSE06": 10.0, "r²SCAN": 12.0, "TASK": 13.0, "LAK": 11.0}], "agreement": {"margin": 8.0, "all methods": {"on_each_member's_sign": {"agree": 1, "disagree": 0, "too_close_to_tell": 2}, "on_each_pair's_order": {"agree": 0, "disagree": 0, "too_close_to_tell": 3}}, "TASK against r²SCAN": {"on_each_member's_sign": {"agree": 1, "disagree": 0, "too_close_to_tell": 2}, "on_each_pair's_order": {"agree": 0, "disagree": 0, "too_close_to_tell": 3}, "mean_difference": 0.667, "mean_absolute_difference_as_percent_of_the_mean_size": 8.0, "mean_absolute_difference_in_changes_between_members_as_percent_of_their_mean_size": null}, "LAK against r²SCAN": {"on_each_member's_sign": {"agree": 1, "disagree": 0, "too_close_to_tell": 2}, "on_each_pair's_order": {"agree": 0, "disagree": 0, "too_close_to_tell": 3}, "mean_difference": -0.667, "mean_absolute_difference_as_percent_of_the_mean_size": 8.0, "mean_absolute_difference_in_changes_between_members_as_percent_of_their_mean_size": null}, "HSE06 against r²SCAN": {"on_each_member's_sign": {"agree": 1, "disagree": 0, "too_close_to_tell": 1}, "on_each_pair's_order": {"agree": 0, "disagree": 0, "too_close_to_tell": 1}, "mean_difference": -1.5, "mean_absolute_difference_as_percent_of_the_mean_size": 16.7, "mean_absolute_difference_in_changes_between_members_as_percent_of_their_mean_size": null}}}, {"quantity": "the rise of the vertical absorption edge with holes, at the undoped lattice, in eV", "methods_and_checks": ["Plane-wave PAW calculations in VASP 6.6.1 (our patched build) of ordered supercells with the undoped lattice, on r²SCAN's structures (with rVV10 in a layered host), with no spin–orbit coupling. Our own script unfolds their bands onto the host's. None of these functionals has the carriers' dynamical screening, which narrows a real doped crystal's gap, and only the hybrid has part of their exchange. The rise of the absorption edge, or of the Fermi level over the valence edge, missed our check: for 10 donors in oxides and GaN, HSE06's was always above the measured one, by a median of 0.24 eV, or 82%, and the meta-GGAs' by 0.23 to 0.29 eV. It had the right order in 39 of the 41 pairs of one lab's samples that differ by over 0.05 eV."], "members": [{"member": "1.56% of the Cd sites (2.3×10²⁰ cm⁻³)", "r²SCAN": 0.161, "TASK": 0.158, "LAK": 0.157}, {"member": "3.12% of the Cd sites (4.5×10²⁰ cm⁻³)", "HSE06": 0.273, "r²SCAN": 0.276, "TASK": 0.272, "LAK": 0.268}, {"member": "6.25% of the Cd sites (9.0×10²⁰ cm⁻³)", "HSE06": 0.471, "r²SCAN": 0.472, "TASK": 0.475, "LAK": 0.456}], "agreement": {"margin": 0.03, "all methods": {"on_each_member's_sign": {"agree": 3, "disagree": 0}, "on_each_pair's_order": {"agree": 3, "disagree": 0}}, "TASK against r²SCAN": {"on_each_member's_sign": {"agree": 3, "disagree": 0}, "on_each_pair's_order": {"agree": 3, "disagree": 0}, "mean_difference": -0.00133, "mean_absolute_difference_as_percent_of_the_mean_size": 1.1, "mean_absolute_difference_in_changes_between_members_as_percent_of_their_mean_size": 2.3}, "LAK against r²SCAN": {"on_each_member's_sign": {"agree": 3, "disagree": 0}, "on_each_pair's_order": {"agree": 3, "disagree": 0}, "mean_difference": -0.00933, "mean_absolute_difference_as_percent_of_the_mean_size": 3.1, "mean_absolute_difference_in_changes_between_members_as_percent_of_their_mean_size": 3.9}, "HSE06 against r²SCAN": {"on_each_member's_sign": {"agree": 2, "disagree": 0}, "on_each_pair's_order": {"agree": 1, "disagree": 0}, "mean_difference": -0.002, "mean_absolute_difference_as_percent_of_the_mean_size": 0.5, "mean_absolute_difference_in_changes_between_members_as_percent_of_their_mean_size": 1.0}}}, {"quantity": "the lattice's mean linear strain over the dopants' density, in Å³", "methods_and_checks": ["r²SCAN in VASP 6.6.1 (our patched build): the stress of an ordered supercell, relaxed at the undoped lattice, over the host's stiffness. Against measured lattices, for 17 dopants in Si, Ge, diamond, GaAs, GaSb and two oxides, the median error in the strain over the dopants' density was 0.25 Å³, or 9%, with every sign right, which passed our check. In those oxides, Nb's in SrTiO₃ was 1% too large, and Sn's in In₂O₃ 37% too small. It has no layered host."], "members": [{"member": "1.56% of the Cd sites (2.3×10²⁰ cm⁻³)", "r²SCAN": 1.89}, {"member": "3.12% of the Cd sites (4.5×10²⁰ cm⁻³)", "r²SCAN": 1.97}, {"member": "6.25% of the Cd sites (9.0×10²⁰ cm⁻³)", "r²SCAN": 2.04}]}]}